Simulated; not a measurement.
{"formula": "LuIr2", "space_group": "Fd-3m", "property": "electron–phonon coupling and superconductivity", "method": {"name": "Harmonic phonons and their coupling to the electrons by linear response in r²SCAN, without spin–orbit coupling, and then the isotropic Eliashberg equations, with an assumed μ* of 0.13, the conventional value (arXiv:cond-mat/9604124), which we take at the phonons' root mean square energy", "program": "dft", "known_error": "In our tests on 39 superconductors it gave 0.3 to 5.5 times the measured transition temperature, and typically 1.3 times, on 20 its λ was typically 1.5 times the value inferred from experiment, and a few metals that hardly superconduct, or don't, got transitions of up to 12 K."}, "notes": ["The mesh of phonons stands for a supercell 13 Å wide. The electrons' smearing of 0.4 eV, with which the phonons were calculated, can hide a weak charge-density wave. For the sums over the Fermi surface, the phonons and their coupling were interpolated onto a much denser mesh.", "Spin–orbit coupling is left out, which may matter with Ir.", "Our own script gets the gap at 0 K, which is Δ and not 2Δ, from the isotropic transition by Mitrović's fit, the coherence length from that gap, and the penetration depth from λ and the plasma energy, as means over directions for a crystal without defects.", "The remaining notes are on the crystal's structure and ground state.", "A real form can lie above another if it is made at high pressure or temperature. DFT can also misrank two forms, as r²SCAN puts rutile above anatase, and hcp Co above bcc."], "caution": "Some of these results are doubtful; see the notes after them.", "values": {"electron_phonon_coupling_lambda": 0.43, "lambda_by_the_element_that_moves": {"Lu": 0.12, "Ir": 0.31}, "three_lowest_branches_share_of_lambda_percent": 21, "most_strongly_coupled_share_of_the_zone_that_gives_half_of_lambda_percent": 31, "superconducting_temperature_K": 0.3, "superconducting_temperature_at_other_mu_star_K": {"0.10": 0.64, "0.16": 0.11}, "superconducting_temperature_anisotropic_K": 0.41, "superconducting_temperature_by_mcmillans_formula_K": 0.34, "superconducting_temperature_by_allen_and_dynes_formula_K": 0.35, "superconducting_gap_meV": 0.046, "london_penetration_depth_nm": 86, "coherence_length_nm": 940, "sommerfeld_coefficient_with_phonon_enhancement_mJ_per_K2_per_mol_of_formula_units": 5.9, "states_of_both_spins_at_fermi_level_per_eV_per_atom": 0.59, "plasma_energy_eV": 2.7, "root_mean_square_fermi_speed_1e6_m_per_s": 0.29, "coupling_weighted_logarithmic_mean_phonon_energy_meV": 10, "coupling_weighted_root_mean_square_phonon_energy_meV": 12, "lambda_times_mean_square_phonon_energy_meV2": 62, "phonon_energy_below_which_half_of_lambda_lies_meV": 10, "highest_phonon_energy_meV": 29}, "measured": ["The measured superconducting critical temperature is 2.47 K (quoted by Górnicka et al., Scientific Reports, 2023).", "Measured: superconducting temperature 2.47 K (C15)."], "structure": {"origin_choice": 2, "cell": {"a": 7.463}, "sites": [["Lu", "8a", 0.125, 0.125, 0.125], ["Ir", "16d", 0.5, 0.5, 0.5]], "relaxed_in": "r²SCAN", "starting_structure": "a measured one from the Crystallography Open Database"}, "ground_state": {"method": "r²SCAN", "program": "dft", "energy_above_hull_meV_per_atom": 21, "magnetic_order": "none"}, "notes_on_the_results": {"notes": ["The anisotropic transition temperature is from equations that let the gap vary over the Fermi surface, and follow the density of states away from the Fermi level. At a quarter of that temperature, the middle 90% of the states at the Fermi level have gaps of 0.035 to 0.081 meV, a spread of 81% of their mean. With a transition under 1 K, that spread is unsure, and isn't among the values.", "With an eighth of the points on the mesh for the Fermi surface, λ comes out within 1%, and the transition within 0.1 K. The full mesh's density of states is within 3% of the converged one. The phonons' own mesh wasn't refined. At q = (0.5, 0.5, 0.5) in the reciprocal axes of the cell that is given, where a distortion would double the primitive cell, the phonons are merely interpolated, so an instability there could be missed.", "The remaining notes are on the crystal's structure and ground state.", "The crystal lies 21 meV per atom above another structure of this formula, one from OQMD in space group P6_3/mmc.", "Spin–orbit coupling takes the ground state's density of states at the Fermi level from 0.55 to 0.68 per eV per atom."]}, "run_times": {"this_property": ["r²SCAN single point, 2 runs (6 atoms): 8 s (5×5×5 k-mesh) and 11 s (1,024 k-points) on 4 vCPUs (Intel Xeon).", "r²SCAN relaxation (6 atoms, 7×7×7 k-mesh, 2 steps): 12 s on 4 vCPUs (Intel Xeon).", "r²SCAN DFPT electron–phonon coupling with its ground state, Boltzmann resistivity and Eliashberg equations (6 atoms, 432 k-points, 16-point q-mesh, 8,192-point fine k- and q-mesh): 31 min on 16 vCPUs (Intel Xeon).", "Together these used 8.3 vCPU-hours."]}}